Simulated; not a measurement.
{"formula": "V6WAl", "space_group": "Amm2", "property": "magnetic ground state among collinear orders", "method": {"name": "r²SCAN", "program": "dft", "known_error": "On metals of V to Ni other than oxides and halides in our tests, it told rightly whether a magnet has a net moment or is an antiferromagnet in 82 of 96, made strong magnets' net moments 14% too large on average, and gave moments to 13 of 22 that have no magnetic order. Its competing phases and elements may have used any of our builds. Put on one zero, their energies agreed within 0.13 meV per atom in nine of ten, but about one magnetic run in fifty ended in another state."}, "notes": ["The moments are spins alone, and a site's is that within a sphere whose radius is about 0.4 of its atom's shortest bond.", "A label such as V1 counts that element's sites, in the structure's order.", "The values with spin–orbit coupling rest on a further run, with no atom moved and the spins started along c. All the others leave it out.", "Moments that are too large can reverse the polarisation's sign, as they do in iron.", "In our tests r²SCAN made most magnetic metals' net moments too large, a few by over half. A weak moment can be several times too large, and even a large one may not be real."], "caution": "Some of these results are doubtful; see the notes after them.", "structure": {"cell": {"a": 4.228, "b": 6.063, "c": 8.588}, "sites": [["V", "2a", 0, 0, 0], ["V", "2b", 0.5, 0, 0.256], ["V", "4d", 0, 0.2286, 0.2575], ["V", "4e", 0.5, 0.2471, 0.0073], ["W", "2a", 0, 0, 0.5164], ["Al", "2b", 0.5, 0, 0.7571]], "relaxed_in": "r²SCAN", "starting_structure": "a calculated one from the Alexandria database"}, "values": {"magnetic_order": "ferromagnetic", "kind_of_order_is_decided_in_this_method": false, "net_moment_μB_per_formula_unit": 0.62, "magnetisation_T": 0.065, "site_moments_μB": {"V1": 0.08, "V2": 0.13, "V3": 0.03, "V4": 0.11}, "spin_polarisation_at_fermi_level_percent": -17, "with_spin_orbit": {"sizes_of_spin_moments_μB": {"V": {"from": 0.03, "to": 0.18}}, "net_spin_moment_μB_per_formula_unit": 0.87}, "without_it_on_the_same_k_points": {"sizes_of_spin_moments_μB": {"V": {"from": 0.04, "to": 0.2}}, "net_spin_moment_μB_per_formula_unit": 0.96}, "list_of_orders": [{"order": "parallel spins", "energy_meV_per_magnetic_atom": 0}, {"order": "no moments", "energy_meV_per_magnetic_atom": 0.2}]}, "ground_state": {"method": "r²SCAN", "program": "dft", "energy_above_hull_meV_per_atom": 48}, "notes_on_the_results": {"notes": ["By their coarse meshes of k-points, the list's energies can be several meV off.", "The polarisation is averaged over about 0.1 eV, and is negative since it favours the minority spin.", "The magnetic order is undecided, since the lowest states are too close to rank with confidence. One of them has no moments, and the values are for another. DFT often gives a metal weak moments that the real one lacks, so this one's may not be real.", "This is the lowest state found from 11 collinear starts. The list's distances and energies, per magnetic atom, are from rougher runs with fewer k-points, on the structure relaxed from parallel spins. With the full k-points, and relaxed only where that promised a gain, the best other state lies 0.5 meV per magnetic atom higher. The atoms that count as magnetic here are 2/3 of the V.", "Its states at the Fermi level have no value with spin–orbit coupling, since the ground state and the further runs with it and without it don't all have the same net moment, which may or may not be the coupling's doing."]}}